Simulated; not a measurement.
{"formula": "TlMnAlF6", "space_group": "Imma", "property": "effective masses", "method": {"name": "r²SCAN+U without spin–orbit coupling or phonons, as the bare bands' conductivity masses, averaged over each edge's carriers at 300 K", "program": "The DFT code and BoltzTraP2 26.3.1"}, "notes": ["A carrier's mass is the harmonic mean over directions.", "The distance to the next band is the least at one k-point, among the states within 0.1 eV of the edge.", "Spin–orbit coupling on its heavy atoms can change the masses markedly.", "The moments are held in their order, which a real crystal may have lost at 300 K. Another order, even of nearly the same energy, can halve or double a heavy mass.", "Values are capped at 50 mₑ. A heavier mass is only rough, and the interpolation's noise can make it far too light.", "These masses can depend strongly on the U, and with the same U two codes differed by a quarter in one of our tests. Real carriers in such a crystal may hop as small polarons, which are left out.", "Coordinates of k are in the reciprocal axes of the conventional cell.", "The remaining notes are on the crystal's structure and ground state.", "In our tests on five chlorides and bromides, the gap in r²SCAN with a U was up to 1.5 eV too narrow. We have tested no fluoride, whose gap may be several eV too narrow.", "With spin–orbit coupling a gap in r²SCAN+U is usually too narrow, so it needn't be nearer the real one than the gap without.", "r²SCAN+U can choose the wrong magnetic order, or give one to a crystal that really has none."], "caution": "Some of these results are doubtful; see the notes after them.", "values": {"electron_mass_mₑ": 1.5, "electron_masses_by_direction_mₑ": {"along a": 0.81, "along b": 2.4, "along c": 3.0}, "electron_density_of_states_mass_mₑ": 4.4, "effective_density_of_conduction_states_at_300_K_per_cm3": 2.3e+20, "conduction_bottom_at": "near k = (0.63, 0.01, 0.06)", "distance_to_the_next_conduction_band_of_its_spin_eV": 0.34, "hole_mass_mₑ": "over 50", "hole_masses_by_direction_mₑ": {"along b": 45, "along c": "over 50", "along a": "over 50"}, "hole_density_of_states_mass_mₑ": 26, "effective_density_of_valence_states_at_300_K_per_cm3": 3.4e+21, "valence_top_at": "near k = (0.5, 0.5, 0.44)", "distance_to_the_next_valence_band_of_its_spin_eV": 0.26}, "structure": {"cell": {"a": 7.143, "b": 7.284, "c": 10.087}, "sites": [["Tl", "4e", 0, 0.25, 0.6283], ["Mn", "4a", 0, 0, 0], ["Al", "4c", 0.25, 0.25, 0.25], ["F", "4e", 0, 0.25, 0.2773], ["F", "4e", 0, 0.25, 0.8984], ["F", "16j", 0.2264, 0.0754, 0.1258]], "relaxed_in": "r²SCAN+U (U = 1.7 eV on Mn)", "starting_structure": "a guess, made by putting other elements into another crystal's structure, and relaxing or resizing it with learned potentials"}, "ground_state": {"method": "r²SCAN+U", "program": "dft", "energy_above_hull_meV_per_atom": 0, "magnetic_order": "antiferromagnetic"}, "notes_on_the_results": {"notes": ["Holes, whose edge lies at a point near k = (0.5, 0.5, 0.44): 45.1 mₑ along b, 91 along c and 310 along a, with a harmonic mean of 82. Their density-of-states mass, with all bands and valleys, is 26.3 mₑ. At the edge's own wavevector, the next band of its spin lies 0.33 eV lower. Among the states within 0.1 eV of the edge, that vertical distance falls to about 0.26 eV."], "on_the_method": {"known_error": "We have no test on magnets or on bands as narrow as its holes', whose masses depend strongly on the functional and the U, and whose real carriers often hop as small polarons."}}, "run_times": {"this_property": ["r²SCAN+U single point with band energies, 6 runs (18 atoms, 144 k-points, spin-polarised): from 11 s (bands at 57 k-points) to 2.4 min (bands at 292 k-points) on 16 vCPUs, summing to 5.4 min.", "BoltzTraP2, band interpolation and Boltzmann transport (18 atoms, 8 bands, 572 irreducible k-points): 12 s on 4 vCPUs (AMD EPYC).", "Together these used 87 vCPU-minutes."]}}